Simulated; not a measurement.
{"formula": "YB6", "space_group": "Pm-3m", "property": "Bader charges", "method": {"name": "r²SCAN, with Bader's analysis of the density", "program": "our DFT code", "known_error": "In our tests on over 100 crystals, our DFT code's and VASP's mean charges of an element differed by 0.01 e in the median, and by about 0.3 e at most, in perchlorates, where our DFT code's match a calculation with all the electrons."}, "notes": ["A Bader charge is not an oxidation state: in a salt it's usually smaller, and in an alloy it also counts how the atoms share the space.", "Our own script averages the atoms' charges, and gives any maximum of the density on a bond between two like atoms of a non-metal or metalloid to those atoms.", "Electrons between the atoms, as in an electride, count as an atom's unless the density has a maximum there."], "structure": {"cell": {"a": 4.089}, "sites": [["Y", "1a", 0, 0, 0], ["B", "6f", 0.1989, 0.5, 0.5]], "relaxed_in": "r²SCAN", "starting_structure": "a calculated one from the Materials Project"}, "values": {"mean_charges_e": {"Y": 1.93, "B": -0.32}, "mean_basin_volumes_Å3": {"Y": 15.1, "B": 8.9}}, "ground_state": {"method": "r²SCAN", "program": "our DFT code", "energy_above_hull_meV_per_atom": 13, "magnetic_order": "none"}, "run_times": {"this_property": ["Our DFT code, r²SCAN single point with Bader charges (7 atoms, 1,372 k-points): 5 s on 4 vCPUs (AMD EPYC)."]}}